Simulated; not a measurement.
{"material": "Ce(111) on Sr-ended SrZrO₃(010) (orthorhombic perovskite structure)", "family": "metal films on oxides and halides", "design": {"metal": "Ce(111)", "substrate": "SrZrO3(010):Sr"}, "interface": "Ce(111) on Sr-ended SrZrO₃(010) (orthorhombic perovskite structure)", "metal_structure": "fcc", "model": "A clean film on a clean face, at 0 K. It is strained to a common cell with at least six of its atoms to a layer, and never to a smaller one or a multiple of that, even where the two lattices match, so it usually meets the face at many different sites. The work of adhesion is the work to part them, or twice the metal's surface energy if that is less. The contact angle follows from it by the Young–Dupré equation.", "method": "r²SCAN+rVV10 with PAW at 450 eV, in the DFT code. The learned potential PET-MAD searched for the face's reconstruction and the film's placing, and DFT relaxed the lowest that it found, with the ceramic's lower half held and the film's outer layers rigid. There is no dipole correction. Each material's crystal and surface energy, and an insulator's band edges, were calculated once beforehand, and aren't among this design's timed runs.", "check_against_measurements": {"summary": "The work of adhesion was compared with published wetting, mostly read at second hand (Harding 1970, Ogino 1973, Li 1992, Gladkikh 2015, and others). Nearly all is of liquid drops, whose works were divided by 0.78, the median ratio of the liquids' measured tensions to the calculated surface energies. On 46 pairs, changes were 0.73 J/m² off, against 0.84 for predicting none, but changes of substrate alone were no better than predicting none, and Fe, Co and Ni on silica came out about 1 J/m² too low. So the least change is supported only for a change of metal. A single contact angle, fitted to all pairs, does better, at 0.60. Pairs that reacted in the laboratory were left out, though some are allowed here, such as Ti on MgO. The angle was not scored, and the height and the barrier are unchecked. Three pairs that were found later, on Y₂O₃ and BaTiO₃, were missed by 0.4 to 0.6 J/m², and leave those figures nearly as they are. Only 16 of the listed crystals were compared, so the rest are unchecked, as are films of Sb, Bi and compounds.", "properties": {"work of adhesion": {"bar": "missed, with an error in a change of 0.73 J/m² where at most 0.45 was allowed, and 73% of signs right where 80% were needed", "least_change_taken_as_resolved": "0.8 J/m²"}}, "failed": {"a work of adhesion's change between two substrates": "an error in a change of 0.68 J/m², against a bar of 0.45 and 0.60 for predicting no change"}}, "warnings": ["This face's ending names its highest atoms, or an ionic crystal's highest cation, which needn't make up its whole outer plane.", "A barrier below about 1 eV may be no barrier at all, since r²SCAN's Fermi level stops near its own conduction edge, which lies up to 0.8 eV below HSE06's."], "caution": "Some of these results are doubtful; see the notes after them.", "work_of_adhesion_J_per_m2": 1.21, "work_to_part_J_per_m2": 1.21, "work_to_part_before_sides_relax_J_per_m2": 1.73, "work_to_part_by_PET_MAD_J_per_m2": 1.24, "given_back_as_sides_relax_J_per_m2": {"film": 0.44, "ceramic": 0.08}, "contact_angle_degrees": 99, "metal_surface_energy_J_per_m2": 1.44, "ceramic_surface_energy_mean_of_both_faces_J_per_m2": 1.45, "first_layer_above_highest_ceramic_atom_angstrom": 2.8, "first_layer_to_nearest_ceramic_atom": {"Ce–Sr": {"least_angstrom": 3.57, "mean_angstrom": 3.74, "film_atoms": 14, "film_atoms_near_the_least": 14, "near_means_within_angstrom": 0.35}, "Ce–O": {"least_angstrom": 2.33, "mean_angstrom": 3.19, "film_atoms": 14, "film_atoms_near_the_least": 8, "near_means_within_angstrom": 0.35}, "Ce–Zr": {"least_angstrom": 4.37, "mean_angstrom": 5.13, "film_atoms": 14, "film_atoms_near_the_least": 8, "near_means_within_angstrom": 0.35}}, "in_the_top_angstrom_of_a_cell_of_the_bare_face": "2 O and 2 Sr", "area_angstrom2": 134.6, "film_principal_strains": [0.0207, 0.0186], "angle_as_laid_between_film_shortest_in_plane_bond_and_face_shortest_repeat_degrees": 0.0, "k_mesh": [5, 1, 1], "electron_barrier_with_HSE06_edges_eV": 0.72, "ceramic_HSE06_gap_on_its_mesh_eV": 5.34, "barrier_range_over_the_middle_atoms_eV": 0.51, "barrier_definition": "The bulk's HSE06 conduction edge, lined up on the electrostatic potential at the slab's middle atoms, less the slab's r²SCAN+rVV10 Fermi level. The range is the span of those atoms' line-ups. That span is between single sites of a thin, relaxed slab, and isn't the mean's error. In 173 test designs the innermost atoms alone moved the mean by at most about 0.25 eV.", "bulk_HSE06_and_r2SCAN_edges_seconds_on_16_CPUs": 61, "crystals": ["SrZrO₃ is indexed in Pnma, with a = 5.824 Å, b = 8.187 Å, c = 5.776 Å, as DFT relaxed it. It started from the Crystallography Open Database's entry 1528398, which PET-MAD relaxed first."], "structure_relaxed_by_PET_MAD": {"cell_angstrom": [[5.776, 0.0, 0.0], [0.0, 23.297, 0.0], [0.0, 0.0, 28.495]], "elements": ["Sr", "Sr", "Sr", "Sr", "Sr", "Sr", "Sr", "Sr", "O", "O", "O", "O", "O", "O", "O", "O", "O", "O", "O", "O", "O", "O", "O", "O", "Zr", "Zr", "Zr", "Zr", "Zr", "Zr", "Zr", "Zr", "O", "O", "O", "O", "O", "O", "O", "O", "Sr", "Sr", "Sr", "Sr", "Sr", "Sr", "Sr", "Sr", "O", "O", "O", "O", "O", "O", "O", "O", "O", "O", "O", "O", "O", "O", "O", "O", "Zr", "Zr", "Zr", "Zr", "Zr", "Zr", "Zr", "Zr", "O", "O", "O", "O", "O", "O", "O", "O", "Ce", "Ce", "Ce", "Ce", "Ce", "Ce", "Ce", "Ce", "Ce", "Ce", "Ce", "Ce", "Ce", "Ce", "Ce", "Ce", "Ce", "Ce", "Ce", "Ce", "Ce", "Ce", "Ce", "Ce", "Ce", "Ce", "Ce", "Ce", "Ce", "Ce", "Ce", "Ce", "Ce", "Ce", "Ce", "Ce", "Ce", "Ce", "Ce", "Ce", "Ce", "Ce", "Ce", "Ce", "Ce", "Ce", "Ce", "Ce", "Ce", "Ce", "Ce", "Ce", "Ce", "Ce", "Ce", "Ce"], "positions_angstrom": [[2.951, 23.163, 11.677], [2.954, 5.699, 11.709], [2.935, 11.53, 11.675], [2.954, 17.317, 11.72], [5.714, 20.245, 11.685], [5.729, 2.728, 11.71], [5.725, 8.588, 11.7], [5.727, 14.419, 11.697], [3.167, 20.494, 11.948], [3.173, 2.998, 11.926], [3.188, 8.902, 11.899], [3.186, 14.603, 11.898], [5.496, 17.594, 11.915], [5.491, 0.027, 11.887], [5.493, 5.919, 11.909], [5.47, 11.747, 11.962], [1.679, 18.709, 10.088], [1.649, 1.251, 10.077], [1.665, 7.075, 10.087], [1.645, 12.899, 10.079], [1.225, 21.615, 10.068], [1.218, 4.15, 10.088], [1.22, 9.991, 10.083], [1.233, 15.811, 10.09], [2.865, 20.383, 9.83], [2.863, 2.917, 9.833], [2.868, 8.745, 9.831], [2.868, 14.564, 9.83], [0.02, 23.289, 9.824], [0.022, 5.822, 9.837], [0.015, 11.65, 9.826], [0.027, 17.475, 9.836], [4.113, 22.052, 9.582], [4.11, 4.594, 9.599], [4.112, 10.428, 9.585], [4.123, 16.237, 9.608], [4.559, 19.16, 9.606], [4.536, 1.668, 9.61], [4.548, 7.508, 9.606], [4.542, 13.318, 9.591], [2.927, 17.654, 7.75], [2.927, 0.181, 7.75], [2.927, 6.005, 7.75], [2.927, 11.829, 7.75], [5.737, 20.566, 7.75], [5.737, 3.093, 7.75], [5.737, 8.917, 7.75], [5.737, 14.741, 7.75], [2.453, 20.275, 7.75], [2.453, 2.802, 7.75], [2.453, 8.626, 7.75], [2.453, 14.451, 7.75], [0.435, 23.187, 7.75], [0.435, 5.714, 7.75], [0.435, 11.539, 7.75], [0.435, 17.363, 7.75], [4.432, 19.02, 6.087], [4.432, 1.547, 6.087], [4.432, 7.371, 6.087], [4.432, 13.195, 6.087], [4.231, 21.932, 6.086], [4.231, 4.459, 6.086], [4.231, 10.283, 6.086], [4.231, 16.108, 6.086], [0.062, 0.031, 5.811], [0.062, 5.855, 5.811], [0.062, 11.68, 5.811], [0.062, 17.504, 5.811], [2.826, 20.416, 5.811], [2.826, 2.943, 5.811], [2.826, 8.767, 5.811], [2.826, 14.592, 5.811], [1.296, 21.694, 5.501], [1.296, 4.221, 5.501], [1.296, 10.045, 5.501], [1.296, 15.87, 5.501], [1.592, 18.782, 5.5], [1.592, 1.309, 5.5], [1.592, 7.133, 5.5], [1.592, 12.957, 5.5], [9.105, 16.945, 15.429], [6.256, 14.866, 15.392], [8.646, 20.496, 14.295], [5.73, 17.445, 14.296], [9.045, 23.156, 15.37], [5.726, 23.096, 14.255], [8.662, 26.166, 14.273], [6.281, 25.523, 15.432], [9.08, 29.665, 15.429], [5.716, 29.089, 14.281], [8.692, 32.113, 14.269], [6.247, 31.745, 15.401], [8.709, 37.773, 14.275], [5.655, 34.95, 14.317], [4.461, 16.625, 17.89], [7.354, 15.029, 17.911], [4.729, 20.063, 17.227], [7.363, 18.576, 17.621], [4.442, 23.291, 17.882], [7.424, 21.469, 17.533], [4.543, 26.868, 17.565], [7.362, 24.94, 17.846], [4.447, 30.042, 17.874], [7.411, 28.172, 17.609], [4.518, 33.543, 17.497], [7.319, 31.636, 17.935], [4.521, 36.389, 17.502], [7.485, 34.962, 17.003], [6.522, 16.649, 20.327], [3.634, 14.985, 20.327], [6.522, 19.977, 20.327], [3.634, 18.313, 20.327], [6.522, 23.305, 20.327], [3.634, 21.641, 20.327], [6.522, 26.634, 20.327], [3.634, 24.969, 20.327], [6.522, 29.962, 20.327], [3.634, 28.298, 20.327], [6.522, 33.29, 20.327], [3.634, 31.626, 20.327], [6.522, 36.618, 20.327], [3.634, 34.954, 20.327], [8.448, 16.649, 22.995], [5.56, 14.985, 22.995], [8.448, 19.977, 22.995], [5.56, 18.313, 22.995], [8.448, 23.305, 22.995], [5.56, 21.641, 22.995], [8.448, 26.634, 22.995], [5.56, 24.969, 22.995], [8.448, 29.962, 22.995], [5.56, 28.298, 22.995], [8.448, 33.29, 22.995], [5.56, 31.626, 22.995], [8.448, 36.618, 22.995], [5.56, 34.954, 22.995]]}, "structure_relaxed_by_DFT": {"cell_angstrom": [[5.776, 0.0, 0.0], [0.0, 23.297, 0.0], [0.0, 0.0, 28.495]], "elements": ["Sr", "Sr", "Sr", "Sr", "Sr", "Sr", "Sr", "Sr", "O", "O", "O", "O", "O", "O", "O", "O", "O", "O", "O", "O", "O", "O", "O", "O", "Zr", "Zr", "Zr", "Zr", "Zr", "Zr", "Zr", "Zr", "O", "O", "O", "O", "O", "O", "O", "O", "Sr", "Sr", "Sr", "Sr", "Sr", "Sr", "Sr", "Sr", "O", "O", "O", "O", "O", "O", "O", "O", "O", "O", "O", "O", "O", "O", "O", "O", "Zr", "Zr", "Zr", "Zr", "Zr", "Zr", "Zr", "Zr", "O", "O", "O", "O", "O", "O", "O", "O", "Ce", "Ce", "Ce", "Ce", "Ce", "Ce", "Ce", "Ce", "Ce", "Ce", "Ce", "Ce", "Ce", "Ce", "Ce", "Ce", "Ce", "Ce", "Ce", "Ce", "Ce", "Ce", "Ce", "Ce", "Ce", "Ce", "Ce", "Ce", "Ce", "Ce", "Ce", "Ce", "Ce", "Ce", "Ce", "Ce", "Ce", "Ce", "Ce", "Ce", "Ce", "Ce", "Ce", "Ce", "Ce", "Ce", "Ce", "Ce", "Ce", "Ce", "Ce", "Ce", "Ce", "Ce", "Ce", "Ce"], "positions_angstrom": [[2.934, 23.159, 11.692], [2.934, 5.698, 11.666], [2.928, 11.543, 11.722], [2.939, 17.338, 11.708], [5.693, 20.284, 11.716], [5.742, 2.734, 11.67], [5.731, 8.576, 11.71], [5.73, 14.428, 11.7], [3.162, 20.49, 11.926], [3.219, 3.019, 11.886], [3.222, 8.917, 11.883], [3.21, 14.551, 11.887], [5.474, 17.624, 11.903], [5.45, -0.008, 11.867], [5.465, 5.863, 11.882], [5.445, 11.758, 11.938], [1.669, 18.712, 10.062], [1.63, 1.261, 10.082], [1.628, 7.103, 10.086], [1.648, 12.892, 10.073], [1.213, 21.61, 10.053], [1.245, 4.168, 10.062], [1.218, 9.993, 10.083], [1.251, 15.824, 10.095], [2.865, 20.384, 9.843], [2.875, 2.91, 9.823], [2.87, 8.757, 9.839], [2.877, 14.557, 9.838], [0.005, 23.279, 9.825], [0.012, 5.819, 9.829], [0.007, 11.652, 9.839], [0.021, 17.484, 9.838], [4.113, 22.041, 9.546], [4.134, 4.565, 9.538], [4.116, 10.421, 9.557], [4.143, 16.218, 9.588], [4.543, 19.147, 9.581], [4.52, 1.647, 9.562], [4.51, 7.477, 9.578], [4.538, 13.309, 9.548], [2.927, 17.654, 7.75], [2.927, 0.181, 7.75], [2.927, 6.005, 7.75], [2.927, 11.829, 7.75], [5.737, 20.566, 7.75], [5.737, 3.093, 7.75], [5.737, 8.917, 7.75], [5.737, 14.741, 7.75], [2.453, 20.275, 7.75], [2.453, 2.802, 7.75], [2.453, 8.626, 7.75], [2.453, 14.451, 7.75], [0.435, 23.187, 7.75], [0.435, 5.714, 7.75], [0.435, 11.539, 7.75], [0.435, 17.363, 7.75], [4.432, 19.02, 6.087], [4.432, 1.547, 6.087], [4.432, 7.371, 6.087], [4.432, 13.195, 6.087], [4.231, 21.932, 6.086], [4.231, 4.459, 6.086], [4.231, 10.283, 6.086], [4.231, 16.108, 6.086], [0.062, 0.031, 5.811], [0.062, 5.855, 5.811], [0.062, 11.68, 5.811], [0.062, 17.504, 5.811], [2.826, 20.416, 5.811], [2.826, 2.943, 5.811], [2.826, 8.767, 5.811], [2.826, 14.592, 5.811], [1.296, 21.694, 5.501], [1.296, 4.221, 5.501], [1.296, 10.045, 5.501], [1.296, 15.87, 5.501], [1.592, 18.782, 5.5], [1.592, 1.309, 5.5], [1.592, 7.133, 5.5], [1.592, 12.957, 5.5], [9.083, 17.043, 15.414], [6.27, 14.615, 15.427], [8.561, 20.524, 14.328], [5.676, 17.49, 14.246], [8.952, 23.094, 15.255], [5.702, 23.194, 14.24], [8.673, 26.256, 14.197], [6.301, 25.67, 15.386], [9.043, 29.562, 15.385], [5.622, 28.981, 14.224], [8.683, 32.025, 14.237], [6.248, 32.007, 15.421], [8.692, 37.87, 14.256], [5.811, 34.954, 14.281], [4.595, 16.569, 17.743], [7.278, 14.996, 17.902], [4.787, 20.073, 17.032], [7.385, 18.612, 17.482], [4.608, 23.186, 17.656], [7.449, 21.432, 17.592], [4.43, 26.702, 17.517], [7.348, 24.975, 17.729], [4.449, 30.089, 17.717], [7.316, 28.304, 17.556], [4.216, 33.535, 17.436], [7.25, 31.689, 17.881], [4.194, 36.364, 17.468], [7.108, 34.939, 16.722], [6.592, 16.657, 20.274], [3.704, 14.993, 20.274], [6.592, 19.985, 20.274], [3.704, 18.321, 20.274], [6.592, 23.314, 20.274], [3.704, 21.649, 20.274], [6.592, 26.642, 20.274], [3.704, 24.978, 20.274], [6.592, 29.97, 20.274], [3.704, 28.306, 20.274], [6.592, 33.298, 20.274], [3.704, 31.634, 20.274], [6.592, 36.626, 20.274], [3.704, 34.962, 20.274], [8.518, 16.657, 22.942], [5.63, 14.993, 22.942], [8.518, 19.985, 22.942], [5.63, 18.321, 22.942], [8.518, 23.314, 22.942], [5.63, 21.649, 22.942], [8.518, 26.642, 22.942], [5.63, 24.978, 22.942], [8.518, 29.97, 22.942], [5.63, 28.306, 22.942], [8.518, 33.298, 22.942], [5.63, 31.634, 22.942], [8.518, 36.626, 22.942], [5.63, 34.962, 22.942]]}, "notes_on_the_results": {"warnings": ["The first layer's atoms have moved sideways against one another by 0.8 Å in rms, so that layer has turned or rearranged under the rest of the film, and the results are for that structure. In PET-MAD this placing takes 1.24 J/m² to part, against a median of 1.23 for all 16."]}, "run_times": ["search of a film's placings with PET-MAD (136 atoms): 89 s on 16 vCPUs (Intel Xeon).", "r²SCAN+rVV10 relaxation of a slab, 11 runs (56 to 136 atoms): 1,234 to 6,958 s each on 16 vCPUs (AMD EPYC).", "r²SCAN+rVV10 relaxation of a slab, 2 runs (80 atoms): 68 to 430 s each on 16 vCPUs (AMD EPYC).", "r²SCAN+rVV10 levels of a slab (136 atoms): 1,732 s on 16 vCPUs (AMD EPYC)."]}